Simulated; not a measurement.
{"formula": "RbBa4F10", "space_group": "I4/mmm", "property": "magnetic ground state among collinear orders", "method": {"name": "r²SCAN", "program": "dft", "known_error": "On oxides and halides that come out as metals without a U in our tests, it told rightly whether a magnet has a net moment or is an antiferromagnet in 25 of 44, and gave moments to 32 of 38 that have no magnetic order. Its competing phases and elements may have used any of our builds. Put on one zero, their energies agreed within 0.13 meV per atom in nine of ten, but about one magnetic run in fifty ended in another state."}, "notes": ["The moments are spins alone, and a site's is that within a sphere whose radius is about 0.4 of its atom's shortest bond.", "A label such as F2 counts that element's sites, in the structure's order.", "r²SCAN can give a metal moments that are too large, or that the real one lacks, and can choose the wrong order."], "caution": "Some of these results are doubtful; see the notes after them.", "values": {"magnetic_order": "antiferromagnetic", "kind_of_order_is_decided_in_this_method": false, "net_moment_μB_per_formula_unit": 0.0, "site_moments_μB": {"F2": [0.25, -0.25]}, "list_of_orders": [{"order": "parallel spins", "energy_meV_per_magnetic_atom": 0}, {"order": "spins opposed in none of the F2–F2 pairs at 3.10 Å, none at 3.69 Å and all at 12.35 Å", "energy_meV_per_magnetic_atom": 0.0}, {"order": "the ground state's order (spins opposed in none of the F2–F2 pairs at 3.10 Å, all at 3.69 Å and all at 12.35 Å)", "energy_meV_per_magnetic_atom": 1.7}, {"order": "spins opposed in none of the F2–F2 pairs at 3.10 Å, all at 3.69 Å and none at 12.35 Å", "energy_meV_per_magnetic_atom": 1.8}]}, "structure": {"cell": {"a": 4.372, "c": 32.151}, "sites": [["Rb", "2a", 0, 0, 0], ["Ba", "4e", 0, 0, 0.2017], ["Ba", "4e", 0, 0, 0.3949], ["F", "4d", 0, 0.5, 0.25], ["F", "8g", 0, 0.5, 0.0575], ["F", "8g", 0, 0.5, 0.1535]], "relaxed_in": "r²SCAN", "starting_structure": "a calculated one from the Alexandria database"}, "ground_state": {"method": "r²SCAN", "program": "dft", "energy_above_hull_meV_per_atom": 56}, "notes_on_the_results": {"notes": ["By their coarse meshes of k-points, the list's energies can be several meV off.", "The magnetic order is undecided, since the lowest states are too close to rank with confidence. One of them has a net moment of 1.0 μB per formula unit, and the values are for another. Spins are parallel out to 3.09 Å, and opposed in all of the F2–F2 pairs at 3.70 Å and in none at 4.37 Å. The spins form alternating (001) layers, 3.7 to 12.4 Å apart.", "This is the lowest state found from 14 collinear starts. The list's distances and energies, per magnetic atom, are from rougher runs with fewer k-points, on the structure relaxed from parallel spins. With the two compared states relaxed and with the full k-points, this state lies 3.6 meV per magnetic atom below parallel spins. The list leaves out further states, from +5.0 up. The atoms that count as magnetic here are 2/5 of the F.", "This order would keep the crystal's symmetry, but gains by a distortion that changes it, to which another order led.", "A distortion to a lower symmetry strains the crystal by up to 2.2%, which is averaged out in the structure that is given.", "The ground state's Fermi level lies about 0.2 eV below a gap of about 7.1 eV, with 1 hole between them for every 15 atoms. The crystal's carriers and moments are those of holes in its anions' p bands. A functional without exact exchange spreads such holes too far, and so can a hybrid on the same symmetric structure. A real crystal would probably trap them, on single anions or in bonds between two, and not be a magnetic metal."]}}